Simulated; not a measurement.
{"formula": "La3Th2UN6", "space_group": "C2/m", "property": "orbital make-up of the electronic states", "method": {"name": "r²SCAN, with Löwdin's projections of the states", "program": "our DFT code", "known_error": "In our tests on 61 crystals, our DFT code and VASP agreed within 0.05 eV on a centre and 1 point on a share nine times in ten, but another choice of orbitals often changes a share by 10 to 60% of itself, and typically moves a centre by 0.1 eV, or by 0.3 for an early metal's d and 0.7 for a metal's p."}, "notes": ["Our DFT code projects the states on free atoms' orbitals, made orthogonal by Löwdin's method, and our own script averages over energy, so counts and shares are approximate.", "A shell's centre is the mean energy of the middle 80% of its filled states, over all its element's atoms, and its marks are the means around their 10% and 90% points. Its count includes its share of the bonds, so a formally empty shell has one too.", "What a shell has below the lowest energy that is counted, as in the 2s bands of N, O and F, is left out, so its count can be short.", "Energies are from the Fermi level, and states are counted down to −12 eV. A shell may have gaps between its marks, so its centre is a mean and needn't be a level. Weight in a distant band can pull a mark far out, and the centre too.", "In reality the 5f states of U are much changed by spin–orbit coupling and by correlation, which are left out, so their figures are only a rough guide.", "Densities of states are of both spins, and are converged to about 5%, except beside narrow peaks and in dips. Those at the Fermi level are averaged over about 0.1 eV, so beside a steep edge they take in its tail.", "The rest of the states lies in shells that aren't named, such as most elements' outer s, or in no orbital, as between the atoms. Most metals' empty p shells aren't projected on, so their neighbours' counts and shares take in part of that weight.", "The d shells of La, Th and U are wide enough to take in part of the neighbours' states, so their weight in the filled states and at the Fermi level can be too high.", "The f shell of La is empty in the free atom, so its count is mixed in from other states, and its weight in the filled states and at the Fermi level depends much on the projection.", "The f shell of Th is empty in the free atom, so its count is mixed in from other states, and its weight in the filled states and at the Fermi level depends much on the projection.", "These states are calculated without spin–orbit coupling, which would split Th 5f and Th 6d.", "The remaining notes are on the crystal's structure and ground state.", "A partly filled 5f shell has several states in r²SCAN, and a calculation can end in one that is up to 0.1 eV per atom above the lowest, with another gap and another ranking of the magnetic orders. In our tests, r²SCAN's volumes for metals with moments on uranium ran from 4% too small to 7% too large. In our tests against measurement, r²SCAN bound U₂N₃ too strongly, by 0.12 to 0.15 eV per atom, though it had UN's formation energy right.", "DFT can miss strong correlation in the 5f bands of uranium, so the real states at the Fermi level may be quite different.", "r²SCAN can give a metal moments that are too large, or that the real one lacks, and can choose the wrong order."], "caution": "The crystal's structure or ground state is in some doubt; see the notes after the results.", "structure": {"cell": {"a": 6.314, "b": 10.928, "c": 6.364, "beta": 109.3}, "sites": [["La", "2a", 0, 0, 0], ["La", "4g", 0, 0.3327, 0], ["Th", "4h", 0, 0.1665, 0.5], ["U", "2d", 0, 0.5, 0.5], ["N", "4i", 0.261, 0, 0.7139], ["N", "8j", 0.2241, 0.3456, 0.7084]], "relaxed_in": "r²SCAN", "starting_structure": "a calculated one from the Alexandria database"}, "values": {"filled_shells": {"La 5d": {"electrons_per_atom": 1.7, "centre_eV": -2.21, "lower_mark_eV": -4.4, "upper_mark_eV": -0.2}, "La 4f": {"electrons_per_atom": 0.2, "centre_eV": -2.39, "lower_mark_eV": -4.2, "upper_mark_eV": -0.3}, "Th 6d": {"electrons_per_atom": 1.8, "centre_eV": -3.16, "lower_mark_eV": -4.6, "upper_mark_eV": -0.6}, "Th 5f": {"electrons_per_atom": 0.6, "centre_eV": -2.72, "lower_mark_eV": -4.2, "upper_mark_eV": -0.5}, "U 6d": {"electrons_per_atom": 1.8, "centre_eV": -3.79, "lower_mark_eV": -4.8, "upper_mark_eV": -2.2}, "U 5f": {"electrons_per_atom": 2.6, "centre_eV": -1.82, "lower_mark_eV": -3.6, "upper_mark_eV": -0.3}, "N 2p": {"electrons_per_atom": 3.9, "centre_eV": -3.32, "lower_mark_eV": -4.5, "upper_mark_eV": -2.2}}, "states_at_the_fermi_level_per_eV_per_atom": 0.34, "mean_states_per_eV_per_atom_in_ranges_from_the_fermi_level": {"−1.5 to 0 eV": 0.28, "−0.3 to 0 eV": 0.38, "0 to 0.3 eV": 0.36, "0 to 1.5 eV": 0.84}, "shares_at_the_fermi_level_percent": {"La 5d": 43, "U 5f": 23, "Th 6d": 14, "Th 5f": 6, "La 4f": 5, "N 2p": 4, "U 6d": 1, "the rest": 3}, "states_at_the_fermi_level_per_eV_per_atom_of_its_element": {"La 5d": 0.59, "La 4f": 0.068, "Th 6d": 0.3, "Th 5f": 0.12, "U 6d": 0.06, "U 5f": 0.94, "N 2p": 0.026}}, "ground_state": {"method": "r²SCAN", "program": "our DFT code", "energy_above_hull_meV_per_atom": 0, "magnetic_order": "antiferromagnetic"}, "notes_on_the_results": {"notes": ["Within 1.5 eV of the Fermi level the density of states, per eV and atom and averaged over about 0.1 eV, is highest (1.68) at +1.15 eV. Within 1.5 eV of the Fermi level it is lowest (0.076) at the lower end of that range.", "The remaining notes are on the crystal's structure and ground state.", "The ground state's moments on uranium are the spins alone, without the orbital moments that spin–orbit coupling brings. The real moments on uranium, and their order, may be quite different, and in many such metals they vanish."]}, "run_times": {"this_property": ["Our DFT code, r²SCAN single point with density of states (24 atoms, 120 k-points, 770-point k-mesh for the density of states, spin-polarised): 2.6 min on 16 vCPUs (AMD EPYC)."]}}